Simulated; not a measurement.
{"formula": "EuLuAuTe3", "space_group": "P2_1/m", "property": "magnetic ground state among collinear orders", "method": {"name": "r²SCAN+rVV10", "program": "dft", "known_error": "On compounds whose moments are Eu's in our tests, it told rightly whether a magnet has a net moment or is an antiferromagnet in 40 of 65, gave a net moment to 25 of the 51 antiferromagnets, and gave moments to all 6 that have no magnetic order. Its competing phases and elements may have used any of our builds. Put on one zero, their energies agreed within 0.13 meV per atom in nine of ten, but about one magnetic run in fifty ended in another state."}, "notes": ["The moments are spins alone, and a site's is that within a sphere whose radius is about 0.4 of its atom's shortest bond.", "The values with spin–orbit coupling rest on a further run, with no atom moved and the spins started along c. All the others leave it out.", "The polarisation is averaged over about 0.1 eV.", "r²SCAN can make the volume of a compound of divalent Eu 5% too small."], "caution": "Some of these results are doubtful; see the notes after them.", "values": {"magnetic_order": "ferromagnetic", "kind_of_order_is_decided_in_this_method": false, "net_moment_μB_per_formula_unit": 6.98, "magnetisation_T": 0.47, "site_moments_μB": {"Eu": 6.88}, "spin_polarisation_at_fermi_level_percent": 84, "with_spin_orbit": {"sizes_of_spin_moments_μB": {"Eu": 6.84}, "net_spin_moment_μB_per_formula_unit": 6.95}, "without_it_on_the_same_k_points": {"sizes_of_spin_moments_μB": {"Eu": 6.88}, "net_spin_moment_μB_per_formula_unit": 6.97}, "list_of_orders": [{"order": "parallel spins", "energy_meV_per_magnetic_atom": 0}, {"order": "spins opposed in none of the Eu–Eu pairs at 4.27 Å, none at 6.00 Å, all at 6.38 Å and none at 6.65 Å", "energy_meV_per_magnetic_atom": 0.1}, {"order": "spins opposed in none of the Eu–Eu pairs at 4.27 Å, all at 6.00 Å, none at 6.38 Å and none at 6.65 Å", "energy_meV_per_magnetic_atom": 0.8}, {"order": "spins opposed in none of the Eu–Eu pairs at 4.27 Å, all at 6.00 Å, none at 6.38 Å and all at 6.65 Å", "energy_meV_per_magnetic_atom": 0.9}, {"order": "spins opposed in all of the Eu–Eu pairs at 4.27 Å, half at 6.00 Å, half at 6.38 Å and half at 6.65 Å", "energy_meV_per_magnetic_atom": 6.1}]}, "structure": {"cell": {"a": 8.274, "b": 4.269, "c": 10.156, "beta": 103.89}, "sites": [["Eu", "2e", 0.2162, 0.25, 0.2838], ["Lu", "2e", 0.6826, 0.25, 0.1702], ["Au", "2e", 0.0928, 0.25, 0.5862], ["Te", "2e", 0.0721, 0.25, 0.855], ["Te", "2e", 0.5806, 0.25, 0.8597], ["Te", "2e", 0.7049, 0.25, 0.4674]], "relaxed_in": "r²SCAN+rVV10", "starting_structure": "a calculated one from the Open Quantum Materials Database"}, "ground_state": {"method": "r²SCAN+rVV10", "program": "dft", "energy_above_hull_meV_per_atom": 9}, "notes_on_the_results": {"notes": ["By their coarse meshes of k-points, the list's energies can be several meV off.", "The magnetic order is undecided, since the lowest states are too close to rank with confidence. One of them has opposed spins and no net moment, and the values are for another.", "This is the lowest state found from nine collinear starts. The list's distances and energies, per Eu, are from rougher runs with fewer k-points, on the structure relaxed from parallel spins. With the full k-points, and relaxed only where that promised a gain, the best other state lies 0.1 meV per Eu higher. The list leaves out further states, from +0.9 up.", "It isn't a half-metal: the minority spin has a gap of 0.31 eV, but the Fermi level lies 0.20 eV above it. r²SCAN puts europium's filled 4f states too high, which often closes a gap, and then makes its magnetic order and spin polarisation unreliable. In that functional the crystal's electrons nearly fill whole bands, so the real one may well be a semiconductor.", "Spin–orbit coupling takes the ground state's density of states at the Fermi level from 0.23 to 0.68 per eV per atom. So large a change may come from a sharp peak, and is then unreliable.", "r²SCAN+rVV10 can choose the wrong magnetic order in a metal."]}}